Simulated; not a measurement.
{"formula": "Cd2GeSiAs4", "space_group": "I-4", "property": "effective masses", "method": {"name": "r²SCAN+rVV10 without spin–orbit coupling or phonons, as the bare bands' conductivity masses, averaged over each edge's carriers at 300 K", "program": "The DFT code and BoltzTraP2 26.3.1", "known_error": "In our tests against HSE06 with spin–orbit coupling, r²SCAN's mean masses were 8% off for the electrons of 12 semiconductors and 13% off for the holes of nine, which were mostly too light."}, "notes": ["A carrier's mass is the harmonic mean over directions.", "The distance to the next band is the least at one k-point, among the states within 0.1 eV of the edge."], "caution": "The crystal's structure or ground state is in some doubt; see the notes after the results.", "values": {"electron_mass_mₑ": 0.062, "electron_masses_by_direction_mₑ": {"in the ab plane": 0.066, "along c": 0.055}, "electron_density_of_states_mass_mₑ": 0.058, "effective_density_of_conduction_states_at_300_K_per_cm3": 3.5e+17, "conduction_bottom_at": "Γ", "distance_to_the_next_conduction_band_eV": 0.74, "hole_mass_mₑ": 0.28, "hole_masses_by_direction_mₑ": {"in the ab plane": 0.43, "along c": 0.16}, "hole_density_of_states_mass_mₑ": 0.32, "effective_density_of_valence_states_at_300_K_per_cm3": 4.6e+18, "valence_top_at": "Γ", "distance_to_the_next_valence_band_eV": 0.15}, "structure": {"cell": {"a": 5.925, "c": 11.07}, "sites": [["Cd", "2a", 0, 0, 0], ["Cd", "2c", 0, 0.5, 0.25], ["Ge", "2b", 0, 0, 0.5], ["Si", "2d", 0, 0.5, 0.75], ["As", "8g", 0.2159, 0.2557, 0.6278]], "relaxed_in": "r²SCAN+rVV10", "starting_structure": "a calculated one from the Open Quantum Materials Database"}, "ground_state": {"method": "r²SCAN+rVV10", "program": "dft", "energy_above_hull_meV_per_atom": 0, "magnetic_order": "none"}, "notes_on_the_results": {"notes": ["The remaining notes are on the crystal's structure and ground state.", "At its size, the gap in r²SCAN+rVV10 is typically 20 to 40% too narrow, by our tests, and can be under half the real one."]}, "run_times": {"this_property": ["r²SCAN+rVV10 single point with band energies (8 atoms, 128 k-points, bands at 39 k-points): 26 s on 4 vCPUs (AMD EPYC).", "r²SCAN+rVV10 single point with band energies, 5 runs (8 atoms, 128 k-points): from 19 s (bands at 264 k-points) to 37 s (bands at 320 k-points) on 16 vCPUs, summing to 2.0 min.", "BoltzTraP2, band interpolation and Boltzmann transport (8 atoms, 4 bands, 728 irreducible k-points): 28 s on 4 vCPUs (AMD EPYC).", "Together these used 36 vCPU-minutes."]}}